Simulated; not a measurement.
{"formula": "Li2CoFeO4", "space_group": "C2/c", "property": "a calculation that gave no result", "of": {"calculation": "magnetocrystalline anisotropy", "settings": {"functional": "r2SCAN", "self-consistent": false}}, "method": {"name": "magnetocrystalline anisotropy, for the crystal as relaxed in r²SCAN+U (U = 2.3 eV on Co and 2.5 eV on Fe)", "program": "dft"}, "notes": ["The remaining notes are on the crystal's structure and ground state.", "In our tests on oxides, the gap in r²SCAN with a U missed measured ones by 0.5 eV on average, and was about as often too wide as too narrow.", "r²SCAN+U can choose the wrong magnetic order, or give one to a crystal that really has none.", "With a U, an order of the d orbitals can distort a crystal far more than it really does."], "caution": "The crystal's structure or ground state is in some doubt; see the notes after the results.", "structure": {"cell": {"a": 8.181, "b": 8.396, "c": 5.845, "beta": 134.14}, "sites": [["Li", "4a", 0, 0, 0], ["Li", "4c", 0.25, 0.25, 0], ["Co", "4b", 0, 0.5, 0], ["Fe", "4d", 0.25, 0.25, 0.5], ["O", "8f", 0.0033, 0.2546, 0.015], ["O", "8f", 0.2346, 0.4941, 0.4937]], "relaxed_in": "r²SCAN+U (U = 2.3 eV on Co and 2.5 eV on Fe)", "starting_structure": "a calculated one from the Alexandria database"}, "ground_state": {"method": "r²SCAN+U", "program": "dft", "energy_above_hull_meV_per_atom": 92, "magnetic_order": "ferromagnetic", "kind_of_order_is_decided_in_this_method": false}, "notes_on_the_results": {"notes": ["The anisotropy is not settled, since the spins' response to spin–orbit coupling comes out unstable. An unstable response may be the method's fault, or the calculated collinear order may be no minimum.", "The remaining notes are on the crystal's structure and ground state.", "The crystal's relaxation began in space group Imma with 16 atoms in the primitive cell, and didn't keep that symmetry.", "The gap depends on the magnetic order: on the k-points of the final runs in r²SCAN+U, an order with opposed spins at +3.0 meV per Co or Fe atom has a gap about 0.6 eV wider than the given order's."]}, "run_times": {"this_calculation": ["r²SCAN single point with force-theorem magnetic anisotropy, stopped by an error, 3 runs (32 atoms, 75 k-points, spin-polarised): 1.8 to 4.0 min each on 16 vCPUs, summing to 9.7 min."]}}